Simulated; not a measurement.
{"formula": "Zn4TeSe3", "space_group": "R3m", "property": "barrier to an ion's migration", "of": {"ion": "Zn", "charge": 2, "mechanism": "vacancy", "path": "the easiest"}, "method": {"name": "HSE06 in a supercell, on paths from nudged elastic bands in the learned potential PET-MAD", "program": "The DFT code, with UPET 0.3.1 and ASE 3.30 for the paths", "known_error": "In our tests on 21 barriers of charged defects in insulators, nearly all of them vacancies, HSE06 missed the measured one by 0.16 eV on average and was too low in 17, where r²SCAN missed by 0.13 eV."}, "notes": ["The barrier is the least energy, above the lowest form of one isolated vacancy, at which the hops that were found join into an endless path. The energy to make the vacancy, its binding to other defects, and zero-point motion are left out.", "The potential's own figures and the size corrections come from structures that the learned potential PET-MAD relaxed and DFT didn't. The potential was trained on r²SCAN, and has no notion of charge.", "Each energy has its own size correction, for the strain between the defect and its periodic copies, which the potential finds in a cell of 256 atoms. The nearest copies lie hardly farther off in the larger cell, so it shows only part of the strain.", "HSE06 samples the supercell's whole zone with one special k-point.", "An element's sites are numbered in the order in which the structure lists them.", "The search follows a limited number of forms and hops, and can miss a lower path.", "Fixed settings of the search for hops, unless a run says otherwise: BFGS relaxes the defect's forms to 0.015 eV/Å or for 150 steps, whichever comes first. Each hop is first relaxed halfway along, in up to 5 of the roomiest ways past the atoms in between. Only hops that may bear on a barrier, and a few more, get a band, by one of those ways. Another way gets one only if its middle lies below that band's top, so a lower way can be missed. A band starts with 5 to 9 images between its ends, and has springs of 1 eV/Å² and the improved tangent. FIRE moves it to 0.3 eV/Å or for 25 steps, and then, with its top image climbing and looser limits for the others, to 0.04 eV/Å or for 80 steps. A band that passes a resting place is split there. A top image that hasn't settled is then moved on its own, by BFGS. A hop is given up if its ends relax to other places, if over 0.12 eV/Å is left on its top image, or if an atom jumps over 2.2 Å between images. In a larger cell BFGS relaxes each form and saddle to 0.01 eV/Å or for 110 steps, with a saddle kept from moving along its band. Any band still running 120 minutes into the search is stopped, and so is any relaxation at 180 minutes.", "Fixed settings of DFT's correction of a hop: it takes up to 10 quasi-Newton steps, which start from the potential's force constants and move no atom over 0.2 Å. They end once the next is predicted to change the energy by under 0.02 eV, or 0.06 after the last that is allowed, and that change is added. A saddle whose first forces reach 0.15 eV/Å (rms) is also tested by a step off it, if any step is left. HSE06 takes its own such steps after the semilocal functional's, from that one's geometry and force constants wherever it has settled the cell.", "The values leave out spin–orbit coupling.", "The remaining notes are on the crystal's structure and ground state.", "Without spin–orbit coupling, a narrow gap in r²SCAN+rVV10 of a compound of Sb, Te, Hg or Tl can be too wide as well as too narrow.", "With spin–orbit coupling a gap in r²SCAN+rVV10 is usually too narrow, so it needn't be nearer the real one than the gap without."], "values": {"barrier_eV": 1.2, "path_crosses_the_crystal": "in the ab plane", "hops_calculated_in_DFT": [{"between": "Zn1 and Zn1", "length_Å": 4.07, "direction": "along a", "saddle_above_the_lowest_form_eV": 1.2}], "energy_above_the_lowest_form_eV": {"Zn1": 0.0, "Zn2": 0.01}, "neighbours_of_the_moving_ion": {"at_the_limiting_saddle": "3 Te at 2.49 to 2.80 Å and 2 Se at 2.78 Å", "nearest_other_atom_there": "Zn at 3.10 Å", "nearest_Te_there_had_they_not_moved": "2.22 to 3.03 Å", "nearest_Te_when_it_is_on_its_lattice_site": "3 at 2.56 Å"}, "size_correction_in_the_barrier_eV": 0.02, "by_the_learned_potential_alone": {"barrier_eV": 1.18, "energies_along_the_limiting_hop_without_size_correction_eV": [0.0, 0.2, 0.68, 1.06, 1.16, 1.07, 0.72, 0.22, 0.0], "limiting_hop_bows_by_Å": 0.8}}, "structure": {"cell": {"a": 4.07, "c": 39.843}, "sites": [["Zn", "3a", 0, 0, 0], ["Zn", "3a", 0, 0, 0.2418], ["Zn", "3a", 0, 0, 0.4943], ["Zn", "3a", 0, 0, 0.7469], ["Te", "3a", 0, 0, 0.3077], ["Se", "3a", 0, 0, 0.061], ["Se", "3a", 0, 0, 0.5557], ["Se", "3a", 0, 0, 0.8083]], "relaxed_in": "r²SCAN+rVV10", "starting_structure": "a calculated one from the Alexandria database"}, "ground_state": {"method": "r²SCAN+rVV10", "program": "dft", "energy_above_hull_meV_per_atom": 23, "magnetic_order": "none"}, "notes_on_the_results": {"notes": ["The supercell has 128 atoms and repeats every 16.3 Å, with the crystal's lattice held. The vacancy is made by removing Zn²⁺, against a uniform background charge, so no polaron goes with it. The lattice is r²SCAN+rVV10's, and HSE06's own could give another barrier. Nothing is added to HSE06 for the dispersion forces that the ground state's method has. The potential has no notion of charge, so its own energies may be those of another charge.", "As the potential relaxes it, without DFT, the vacancy is lowest at Zn1. It is 0.12 eV higher at Zn2, 0.22 eV higher at Zn4 and 0.25 eV higher at Zn3.", "For the other form, DFT's energy is that of a structure which the potential relaxed and DFT didn't, since DFT's forces on it were already small.", "For comparison, r²SCAN+rVV10 by the DFT code puts the limiting saddle 1.21 eV above the same form of the vacancy, with the same correction for the cell's size, where HSE06 has 1.20.", "On the vacancy as r²SCAN+rVV10 had relaxed it, HSE06 found forces of 0.04 eV/Å (rms), for which the change from relaxing, under 0.02 eV, was only estimated. On the saddle as r²SCAN+rVV10 had relaxed it, HSE06 found forces of 0.05 eV/Å (rms), and took 1 step, which moved atoms by up to 0.07 Å.", "Of 12 candidate hops, the potential has a finished band for 9. With no correction for the cell's size, it has the limiting hop's top at 1.16 eV. The lowest hops that this calculation left to the potential are one from Zn1 to Zn4, of 3.97 Å, with its top at 1.43 eV; one from Zn2 to Zn2, of 4.07 Å along a, at 1.43 eV; one from Zn2 to Zn3, of 3.99 Å, at 1.46 eV. Those with no finished band include one from Zn1 to Zn4, of 5.68 Å, whose roughly relaxed middle lies at 2.03 eV.", "HSE06's barrier was sought only for the easiest path. In the semilocal functional, the easiest path takes 1.25 eV, and joining hops into one network in all three directions takes 1.33 eV, by a calculation that rests partly on structures which only the potential relaxed.", "In the supercell the potential has 1.16 eV for the saddle that limits its own easiest path, and on the same structures, with no atom moved, a second potential, PET-OMat, has 0.95 eV."]}, "run_times": {"this_property": ["HSE06 single point (8 atoms, 49 k-points): 15 s on 16 vCPUs (AMD EPYC).", "HSE06 single point, 4 runs (127 atoms, 1 k-point, charged cell): 3.5 to 4.2 min each on 32 vCPUs (AMD EPYC), summing to 16 min.", "The learned potential PET-MAD, relaxations and nudged elastic bands for a vacancy's hops, then single points of the smaller cell in PET-OMat (127 atoms, at least 9 paths, minima and saddles relaxed again with 255 atoms): 8.9 min on 16 vCPUs (AMD EPYC).", "The learned potential PET-MAD, finite-difference Hessian to precondition DFT's steps, 3 runs (127 atoms): 1.8 to 1.9 min each on 4 vCPUs (Intel Xeon), summing to 5.7 min.", "r²SCAN+rVV10 single point, 5 runs (127 atoms, 1 k-point, charged cell): 43 to 58 s each on 16 vCPUs (AMD EPYC), summing to 4.3 min.", "Together these used 12 vCPU-hours."]}}